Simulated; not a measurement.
{"formula": "Ge", "space_group": "Fd-3m", "property": "the optical frequencies, with the atoms that move in each", "method": {"name": "lattice dynamics at Γ, starting from the crystal as relaxed in AM05", "program": "VASP 6.6.1", "run_in": "AM05", "as_run": ["VASP calculated the vibrations at Γ from displacements in AM05, for the relaxed crystal."], "in_general": "The harmonic frequencies at the zone centre of the primitive cell are calculated in the ground state's own method and magnetic order, for a metal or an insulator. They leave out the longitudinal shift, anharmonicity and the rest of the zone, so they can't show that a crystal is stable. Against 15 or more crystals' measurements, r²SCAN's and HSE06's highest frequency was typically 2 or 3% off, more if soft. Our DFT code gives the force constants, or VASP the forces on displaced atoms, from which our own scripts take them. The scripts impose the crystal's symmetry and the acoustic sum rule, and find the modes."}, "notes": ["VASP calculated the vibrations at Γ from displacements in AM05, for the relaxed crystal."], "structure": {"origin_choice": 2, "cell": {"a": 5.68}, "sites": [["Ge", "8a", 0.125, 0.125, 0.125]], "relaxed_in": "AM05", "starting_structure": "a measured one from the Crystallography Open Database"}, "values": {"lowest_optical_vibration_at_Γ_in_cm⁻¹": 286, "highest_vibration_at_Γ_without_the_longitudinal_shift_in_cm⁻¹": 286}, "notes_on_the_results": {"notes": ["Optical vibrations at Γ in cm⁻¹: 286 (×3).", "The root mean square of all the frequencies at Γ, with the three acoustic ones as zero, is 202 cm⁻¹."]}, "run_times": {"this_calculation": ["VASP, AM05 forces in one displaced cell for Γ phonons (2 atoms, 16×16×16 k-mesh): 67 s on 16 vCPUs (AMD EPYC)."]}}